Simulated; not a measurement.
{"formula": "C8H8BrNO2", "space_group": "P2_1", "property": "effective masses", "method": {"name": "r²SCAN+rVV10 without spin–orbit coupling or phonons, as the bare bands' conductivity masses, averaged over each edge's carriers at 300 K", "program": "The DFT code and BoltzTraP2 26.3.1"}, "notes": ["A carrier's mass is the harmonic mean over directions.", "The distance to the next band is the least at one k-point, among the states within 0.1 eV of the edge.", "A density-of-states mass gives the effective density of states at 300 K, and can lie under the conductivity mass where a band isn't parabolic.", "Values are capped at 50 mₑ. A heavier mass is only rough, and the interpolation's noise can make it far too light.", "Coordinates of k are in the reciprocal axes of the conventional cell.", "The remaining notes are on the crystal's structure and ground state.", "In a crystal of molecules, the gap in r²SCAN+rVV10 was typically 35 to 45% narrower than by G₀W₀ in our tests."], "structure": {"cell": {"a": 3.81, "b": 9.114, "c": 11.764, "beta": 98.05}, "sites": [["C", "2a", 0.0077, 0, 0.205], ["C", "2a", 0.05, 0.082, 0.3062], ["C", "2a", 0.104, 0.0595, 0.1064], ["C", "2a", 0.1771, 0.2231, 0.3074], ["C", "2a", 0.2446, 0.2024, 0.1044], ["C", "2a", 0.2738, 0.286, 0.2072], ["C", "2a", 0.4077, 0.4364, 0.2101], ["C", "2a", 0.4998, 0.1562, 0.6853], ["H", "2a", 0.0662, -0.0033, 0.0275], ["H", "2a", 0.1025, 0.3904, 0.7969], ["H", "2a", 0.2085, 0.2867, 0.3857], ["H", "2a", 0.2139, 0.1574, 0.685], ["H", "2a", 0.3755, 0.1788, 0.9447], ["H", "2a", 0.3704, 0.7207, 0.2426], ["H", "2a", 0.4824, 0.3466, 0.0094], ["H", "2a", 0.4349, 0.6987, 0.3954], ["O", "2a", 0.3711, 0.508, 0.3073], ["O", "2a", 0.4597, 0.9954, 0.8675], ["N", "2a", 0.3318, 0.2551, 0.0038], ["Br", "2a", 0.0702, 0.4975, 0.5569]], "relaxed_in": "r²SCAN+rVV10", "starting_structure": "a measured one from the Crystallography Open Database"}, "values": {"electron_mass_mₑ": 5.0, "electron_masses_by_direction_mₑ": {"along a": 2.0, "along b": 11, "normal to the ab plane": "over 50"}, "electron_density_of_states_mass_mₑ": 7.9, "effective_density_of_conduction_states_at_300_K_per_cm3": 5.6e+20, "conduction_bottom_at": "near k = (0, 0.33, 0)", "distance_to_the_next_conduction_band_eV": 0.0, "hole_mass_mₑ": 15, "hole_masses_by_direction_mₑ": {"at 16° from a": 10, "at 16° from the normal to the ab plane": 20, "along b": 21}, "hole_density_of_states_mass_mₑ": 13, "effective_density_of_valence_states_at_300_K_per_cm3": 1.2e+21, "valence_top_at": "zone-boundary point k = (0.5, 0, 0)", "distance_to_the_next_valence_band_eV": 0.0}, "ground_state": {"method": "r²SCAN+rVV10", "program": "dft", "energy_above_hull_meV_per_atom": 258, "magnetic_order": "none"}, "notes_on_the_results": {"notes": ["Electrons, whose edge lies at a point near k = (0, 0.33, 0): 1.99 mₑ along a, 11.2 along b and 220 normal to the ab plane, with a harmonic mean of 5.03. Their density-of-states mass, with all bands and valleys, is 7.91 mₑ. At the edge's own wavevector, the next band lies 0.04 eV higher. Among the states within 0.1 eV of the edge, that vertical distance falls to zero.", "The remaining notes are on the crystal's structure and ground state.", "Its volume ends 8% smaller than in the measured structure from which it began. The calculation leaves out thermal and zero-point expansion."], "on_the_method": {"known_error": "We have no test on crystals of molecules or on bands as narrow as its electrons' and holes', whose masses depend strongly on the functional, and whose real carriers often hop as small polarons."}}, "run_times": {"this_property": ["r²SCAN+rVV10 single point with band energies, 6 runs (40 atoms, 24 k-points): from 8 s (bands at 1 k-point) to 87 s (bands at 320 k-points) on 16 vCPUs (AMD EPYC), summing to 3.8 min.", "BoltzTraP2, band interpolation and Boltzmann transport (40 atoms, 4 bands, 304 irreducible k-points): 3 s on 4 vCPUs (Intel Xeon).", "Together these used 61 vCPU-minutes."]}}